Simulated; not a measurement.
{"formula": "SrLaMnFeO6", "space_group": "Cm", "property": "band gap and magnetic moments under pressure", "method": {"name": "r²SCAN+U (U = 1.7 eV on Mn and 2.5 eV on Fe), from cells of slightly less and more volume with the shape and atoms relaxed, at 0 K", "program": "dft", "known_error": "In our tests of r²SCAN on nine mostly stiff crystals without moments, the gap's dE/d ln V was on average 1.0 eV from the measured one and its dE/dP 7 meV per GPa, though a soft crystal's error per GPa can be many times that, and those tests say nothing of a magnet's slopes."}, "notes": ["The remaining notes are on the crystal's structure and ground state.", "In our tests on oxides, the gap in r²SCAN with a U missed measured ones by 0.5 eV on average, and was about as often too wide as too narrow.", "r²SCAN+U can choose the wrong magnetic order, or give one to a crystal that really has none."], "caution": "Some of these results are doubtful; see the notes after them.", "structure": {"cell": {"a": 9.467, "b": 5.462, "c": 5.504, "beta": 125.46}, "sites": [["Sr", "2a", 0, 0, 0], ["La", "2a", 0.4995, 0, 0.4949], ["Mn", "2a", 0.75, 0, 0.2492], ["Fe", "2a", 0.2496, 0, 0.7485], ["O", "2a", 0.5048, 0, 0.9472], ["O", "2a", 0.9948, 0, 0.5382], ["O", "4b", 0.2233, 0.2583, 0.4708], ["O", "4b", 0.2763, 0.2508, 0.0348]], "relaxed_in": "r²SCAN+U (U = 1.7 eV on Mn and 2.5 eV on Fe)", "starting_structure": "a calculated one from the Materials Project"}, "values": {"gap_slope_with_pressure_meV_per_GPa": 19.0, "gap_slope_with_log_volume_eV": -3.51, "least_direct_gap_slope_with_log_volume_eV": null, "log_moment_slope_with_log_volume": 0.12, "hydrostatic_bulk_modulus_GPa": 184}, "ground_state": {"method": "r²SCAN+U", "program": "dft", "energy_above_hull_meV_per_atom": 0, "band_gap_eV": 1.62, "magnetic_order": "ferromagnetic"}, "notes_on_the_results": {"notes": ["With 2% less and more volume (steps of 0.02 in ln V), and the shape and atoms relaxed, in the same magnetic order, the pressure changes by +3.86 and −3.52 GPa, which is a bulk modulus of 184 GPa. Each 1% of volume changes a by 0.33%, b by 0.34% and c by 0.31%, and the angles too.", "The r²SCAN+U gap changes by +69 meV when squeezed and by −71 meV when stretched, so dE/d ln V is −3.51 eV and dE/dP is 19.0 meV per GPa.", "The least direct gap changes by +20 meV when squeezed and by −63 meV when stretched. Those make no single slope. The squeezed side alone gives a dE/d ln V of −0.99 eV and the stretched side −3.16, and neither counts as a result.", "The integral of the spin density's size, which is 0.82 μB per atom, changes by −0.23% when squeezed and by +0.25% when stretched, so d ln m/d ln V is 0.12. The net moment doesn't change.", "Its elastic constants didn't settle whether the structure is mechanically stable, and these results are for it with its symmetry kept.", "The remaining notes are on the crystal's structure and ground state.", "The crystal's relaxation began in space group Pc with 20 atoms in the primitive cell, and ended within 0.03 Å of the higher symmetry of space group Cm."]}, "run_times": {"this_property": ["r²SCAN+U relaxation in a fixed cell, 7 runs (20 atoms, 200 k-points, spin-polarised): from 50 s (2 steps) to 84 s (3 steps) on 16 vCPUs (AMD EPYC), summing to 7.7 min.", "r²SCAN+U single point, 3 runs (10 atoms, spin-polarised): from 15 s to 17 s (both of those: 7×7×7 k-mesh) on 16 vCPUs (AMD EPYC), summing to 48 s.", "r²SCAN+U single point with band energies, 3 runs (10 atoms, spin-polarised): from 21 s to 22 s (both of those: 7×7×7 k-mesh, bands at 83 k-points) on 16 vCPUs (AMD EPYC), summing to 64 s.", "Together these used 2.5 vCPU-hours."]}}